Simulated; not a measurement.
{"formula": "Ba4SrIr", "space_group": "C2/c", "property": "plasma frequency and Fermi velocity", "method": {"name": "r²SCAN", "program": "The DFT code and BoltzTraP2 26.3.1", "known_error": "In our tests on 28 metals, its plasma frequencies missed the measured ones by 13% in the median and were mostly too high, most of all in the magnets Fe and FeSn, at 1.7 and 2.6 times the measured."}, "notes": ["BoltzTraP2 interpolated the bands from 704 irreducible k-points. The sums over the Fermi surface are at 300 K, without spin–orbit coupling. The plasma frequency is Drude's, unscreened. All electrons are taken to have one mean free path λ, which isn't calculated. Correlations that make electrons heavier are left out.", "These are the figures of the magnetic order that is given, and can change much with that order.", "The remaining notes are on the crystal's structure and ground state.", "r²SCAN can give a metal moments that are too large, or that the real one lacks, and can choose the wrong order."], "values": {"plasma_frequency_eV": 1.44, "rms_fermi_velocity_1e5_m_per_s": 2.18, "resistivity_times_mean_free_path_1e-16_ohm_m2": 57.3, "lowest_plasma_frequency_eV": 1.22, "highest_plasma_frequency_eV": 1.78, "resistivity_times_mean_free_path_along_best_axis_1e-16_ohm_m2": 39.9, "resistivity_times_mean_free_path_along_worst_axis_1e-16_ohm_m2": 74.9, "spin_polarisation_of_current_percent": 8}, "structure": {"cell": {"a": 20.118, "b": 7.787, "c": 8.498, "beta": 106.56}, "sites": [["Ba", "8f", 0.108, 0.1038, 0.9506], ["Ba", "8f", 0.2016, 0.4306, 0.6612], ["Sr", "4e", 0, 0.4031, 0.25], ["Ir", "4c", 0.25, 0.25, 0]], "relaxed_in": "r²SCAN", "starting_structure": "a calculated one from the Alexandria database"}, "ground_state": {"method": "r²SCAN", "program": "dft", "energy_above_hull_meV_per_atom": 34, "magnetic_order": "ferromagnetic", "kind_of_order_is_decided_in_this_method": false}, "notes_on_the_results": {"notes": ["The plasma frequency is 1.78 eV at 21° from [10−1], 1.26 along b and 1.22 at 25° from [101], with a root mean square of 1.44.", "The resistivity times λ is 39.9 × 10⁻¹⁶ Ω m² at 19° from [10−1], 71.7 along b and 74.9 at 26° from [101], with a harmonic mean of 57.3.", "The mean plasma frequency is 1.06 eV for the majority spin and 0.98 eV for the minority spin, which add in squares. In these sums the two spins have 0.41 and 0.48 states per eV and atom, with root-mean-square velocities of 2.36 and 2.01 × 10⁵ m/s. With one relaxation time, the current's spin polarisation is 8%, in favour of the majority spin."]}, "run_times": {"this_property": ["r²SCAN single point with band energies, 7 runs (12 atoms, 162 k-points, spin-polarised): from 84 s (bands at 37 k-points) to 3.0 min (bands at 704 k-points) on 16 vCPUs (AMD EPYC), summing to 16 min.", "BoltzTraP2, band interpolation and Boltzmann transport, 4 runs (12 atoms): from 4 s (14 bands, 37 irreducible k-points) to 5 s (16 bands, 704 irreducible k-points) on 4 vCPUs (AMD EPYC), summing to 18 s.", "Together these used 4.2 vCPU-hours."]}}